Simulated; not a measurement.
{"what": "The passage of one Ir atom through monolayer 1H-TaS₂ with two S vacancies, one in each face and as close as they can be.", "series": ["Metals through monolayer 1H-TaS₂ with two S vacancies, one in each face and as close as they can be (the metal changes)", "Ir through openings in monolayer 1H-TaS₂ (the opening changes)", "Ir through sheets with two chalcogen vacancies, one in each face and as close as they can be (the sheet changes)"], "method": "Plane-wave PAW DFT in our DFT code, with a smooth cutoff about 570 eV, Gaussian smearing of 0.1 eV, a dipole correction and a search for lower electronic states at each minimum and top. Structures, and every value that names no other method, are from rev-vdW-DF2 on a shifted 2×2 k-mesh, at its own lattice constant. The values of r²SCAN+rVV10, RPBE are single points at those structures, and not their own minima or saddles. RPBE has no dispersion. In our tests r²SCAN+rVV10 made cells of this sheet magnetic with no guest, which is probably false and makes that method's values noisy. Each value under energies includes the change that rev-vdW-DF2 gave on a shifted 4×4 k-mesh. The periodic cell is neutral, with one guest, and the sheet free-standing, with no substrate, metal film or field. Energies are static, with no zero-point or thermal terms, and with collinear spin and no spin–orbit coupling.", "search": "The learned potential PET-MAD-S 1.6 proposed the structures: it dropped the atom on up to ten spots of each face (or of one, where they're alike) and put it at 16 random places in the sheet, all within 2.5 Å of the defect's middle, and relaxed 8 ways through, of which 2 had their minima relaxed in DFT. The minima and tops given here were then relaxed in rev-vdW-DF2, with every atom free and the cell fixed, the tops by a climbing elastic band. The atom was also dropped into the widest channel in rev-vdW-DF2 itself. The path is the lowest over all those hops, which may be joined through copies by symmetry. Hops that looked far lower than the highest weren't climbed. No path was tried on which the atom stays behind in place of one of the sheet's, so a lower route may exist.", "lab_check": "The barriers are unchecked, as we found no measured one for a metal's passage through a known opening. Against related measurements, mostly on supported sheets or bulk crystals, r²SCAN+rVV10 missed two of our marks. Taking a top under the free atom's energy plus 0.3 eV as passable, it gave 4 of 5 reported outcomes (3 of them inferred with DFT's help), but not the only one that was blocked, Au at bilayer silica. For K on graphene it gave a binding 46% (0.46 eV) stronger, and a height just over 7% lower, than those on graphite, against marks of 25% and 7%. It met our marks on 6 bond lengths in graphene's holes (1.2% off on average; 4 are EXAFS fits of N-doped carbon powders) and on adatoms' sites and magnetism (5 of 6 right, but not Co's site).", "known_errors": "The search can miss a lower path or minimum. A second one, with other random starts and twice the effort, moved 5 of 58 random cases' barriers by over 0.1 eV: one down by 0.4 eV (53%), and four up by 8 to 14%. Another learned potential led DFT to a barrier over 0.1 eV lower in 2 of 27 (by 4 to 5%), and to such a deeper minimum in 1 of 28 (by 7% of its binding). Cells about twice as large moved 10 barriers by 0.05 eV on average (1.5% of their mean, but 45% of the smallest), and their binding energies by up to 7%, though the cases that depend most on the k-mesh weren't among them. In 4 cases VASP, on the same structures, differed by up to 0.02 eV in the barrier (at most 8%) and up to 0.13 eV in the binding energy (29% of that one).", "definitions": "A minimum counts if the guest has pulled none of the sheet's atoms from its place and lies within 3.3 Å of the defect's axis, or else only where no other was found. A landing is the lowest such one that an atom dropped from that side relaxed into, which can lie within the sheet, or at which the proposed paths stopped at over 2.1 Å from the middle on that side, if the way from there has the same top. A barrier is the path's top over that landing, so it leaves out the energy to get away again afterwards. The binding energy is the free atom's and the empty sheet's, less that of the deepest minimum that counts, which needn't lie on the path. A height is over the sheet's middle plane, as that lies about the atom. The solid metal is fcc Ir.", "empty_sheet": {"cell": "Ta16S30", "unstrained_lattice_constant_A": 3.325, "faces_are_alike": true, "widest_straight_channel_radius_to_the_nuclei_A": 1.89, "cell_moment_muB": {"rev-vdW-DF2": 0.0, "r²SCAN+rVV10": 0.43, "RPBE": 0.0}, "work_function_of_the_upper_face_eV": 5.96, "about": "This is the lowest form that was found from starts near the plain cut. One whose atoms have hopped to other sites could be lower.", "largest_move_as_the_opening_relaxed_A": 0.08}, "free_atom_moment_muB": {"rev-vdW-DF2": 3.0, "r²SCAN+rVV10": 3.0, "RPBE": 3.0}, "outcome": "In rev-vdW-DF2 the opening holds the atom 2.8 eV more tightly than the perfect sheet does, so getting away costs more than passing.", "energies": {"barrier_from_above_eV": {"rev-vdW-DF2": 1.52, "r²SCAN+rVV10": 1.6, "RPBE": 1.71}, "binding_energy_eV": {"rev-vdW-DF2": 8.5, "r²SCAN+rVV10": 8.38, "RPBE": 7.18}, "top_over_the_free_atom_eV": {"rev-vdW-DF2": -6.99, "r²SCAN+rVV10": -6.78, "RPBE": -5.48}, "deepest_minimum_over_the_solid_metal_eV": {"rev-vdW-DF2": -0.79}, "top_over_the_solid_metal_eV": {"rev-vdW-DF2": 0.73}, "deepest_minimum_over_an_adatom_on_the_perfect_sheet_eV": {"rev-vdW-DF2": -2.81, "r²SCAN+rVV10": -3.24, "RPBE": -2.7}, "top_over_an_adatom_on_the_perfect_sheet_eV": {"rev-vdW-DF2": -1.3, "r²SCAN+rVV10": -1.64, "RPBE": -1.0}}, "agreement": {"barrier_from_above": "The 3 functionals span 0.19 eV (12% of rev-vdW-DF2's value), and agree on the sign.", "binding_energy": "The 3 functionals span 1.32 eV (16% of rev-vdW-DF2's value), and agree on the sign.", "top_over_the_free_atom": "The 3 functionals span 1.51 eV (22% of rev-vdW-DF2's value), and agree on the sign."}, "rates": {"about": "log₁₀ of the passages a second of an atom at the upper landing, by Arrhenius's law with an assumed, and not calculated, attempt frequency of 10¹³ per second. It leaves out getting away on the far side, and the atom's leaving by easier ways.", "at_100_C": {"rev-vdW-DF2": -7.5, "r²SCAN+rVV10": -8.6, "RPBE": -10.1, "spread_in_decades": 2.6}, "at_400_C": {"rev-vdW-DF2": 1.6, "r²SCAN+rVV10": 1.0, "RPBE": 0.2, "spread_in_decades": 1.4}}, "landing_from_above": {"height_A": 1.18, "nearest_neighbours_A": {"Ta": [2.45, 2.45, 2.46]}, "guest_hirshfeld_moment_muB": 0.0, "guest_bader_charge_e": -0.91, "largest_move_of_a_sheet_atom_A": 0.27, "cell_moment_muB": {"rev-vdW-DF2": 0.0, "r²SCAN+rVV10": 0.6, "RPBE": 0.0}, "work_function_of_the_upper_face_eV": 5.84}, "top_of_the_path": {"height_A": 0.0, "nearest_neighbours_A": {"Ta": [2.39, 2.39, 2.39]}, "guest_hirshfeld_moment_muB": 0.0, "guest_bader_charge_e": -0.97, "largest_move_of_a_sheet_atom_A": 0.5, "cell_moment_muB": {"rev-vdW-DF2": 0.0, "r²SCAN+rVV10": 1.02, "RPBE": 0.0}, "work_function_of_the_upper_face_eV": 5.95, "energy_of_bending_the_sheet_alone_eV": 0.99}, "path": {"about": "From above to below, in rev-vdW-DF2, without the finer mesh. Energies count from the landing from above, and the images' include the smearing's entropy.", "steps": [{"minimum_eV": 0.0, "height_A": 1.18, "nearest_neighbours_A": {"Ta": [2.45, 2.45, 2.46]}}, {"hop": "climbed", "top_eV": 1.49, "images_height_A": [1.18, 0.71, 0.0, -0.7, -1.18], "images_eV": [0.0, 0.58, 1.51, 0.6, 0.0], "images_cell_moment_muB": [0, 0, 0, 0, 0]}, {"minimum_eV": 0.0, "height_A": -1.18, "nearest_neighbours_A": {"Ta": [2.45, 2.45, 2.46]}}], "crosses_this_far_from_the_axis_A": 0.0}, "structures": {"about": "Cartesian positions in Å, from rev-vdW-DF2, of the guest and of 24 of the sheet's atoms about its way.", "cell": [[13.302, 0.0, 0.0], [-6.651, 11.52, 0.0], [0.0, 0.0, 17.0]], "empty": ["Ta -1.70 0.98 0.00", "Ta -3.27 3.82 0.00", "S -1.63 2.81 1.59", "S -1.63 2.81 -1.59", "Ta 1.66 -4.81 0.00", "Ta 0.00 -1.87 0.00", "S 1.60 -2.83 1.56", "S 1.60 -2.83 -1.56", "Ta 1.62 0.94 0.00", "S 3.25 0.03 1.56", "S 3.25 0.03 -1.56", "Ta -0.02 3.83 0.00", "S 1.65 2.81 1.55", "S 1.65 2.81 -1.55", "Ta 3.28 -1.90 0.00", "Ta 4.99 0.97 0.00", "Ta 3.32 3.88 0.00", "Ta -4.94 0.92 0.00", "S -3.25 0.01 1.59", "S -3.25 0.01 -1.59", "Ta -1.70 -4.82 0.00", "Ta -3.33 -1.90 0.00", "S -1.61 -2.83 1.55", "S -1.61 -2.83 -1.55"], "landing_from_above": ["Ir -0.03 0.02 1.18", "Ta -1.88 1.08 -0.05", "Ta -3.36 3.83 -0.02", "S -1.67 2.89 1.57", "S -1.62 2.90 -1.61", "Ta 1.66 -4.84 -0.01", "Ta 0.00 -2.13 0.02", "S 1.67 -2.91 1.60", "S 1.68 -2.85 -1.57", "Ta 1.86 1.07 0.01", "S 3.36 0.01 1.59", "S 3.31 -0.03 -1.58", "Ta 0.00 3.86 0.02", "S 1.68 2.91 1.59", "S 1.63 2.88 -1.58", "Ta 3.35 -1.94 0.03", "Ta 5.02 0.99 -0.01", "Ta 3.37 3.85 -0.01", "Ta -5.00 0.99 -0.02", "S -3.34 0.00 1.57", "S -3.32 -0.04 -1.61", "Ta -1.66 -4.84 -0.01", "Ta -3.35 -1.93 0.02", "S -1.68 -2.91 1.59", "S -1.68 -2.85 -1.58"], "top_of_the_path": ["Ir -0.03 0.02 0.00", "Ta -2.10 1.21 0.00", "Ta -3.39 3.91 0.00", "S -1.68 2.95 1.62", "S -1.68 2.95 -1.62", "Ta 1.69 -4.87 0.00", "Ta 0.02 -2.37 0.00", "S 1.72 -2.92 1.62", "S 1.71 -2.92 -1.62", "Ta 2.06 1.17 0.00", "S 3.39 -0.03 1.62", "S 3.39 -0.03 -1.62", "Ta 0.00 3.88 0.00", "S 1.66 2.93 1.61", "S 1.66 2.93 -1.62", "Ta 3.37 -1.95 0.00", "Ta 5.06 0.97 0.00", "Ta 3.36 3.87 0.00", "Ta -5.08 0.98 0.00", "S -3.40 -0.02 1.62", "S -3.40 -0.02 -1.62", "Ta -1.67 -4.85 0.00", "Ta -3.36 -1.94 0.00", "S -1.71 -2.90 1.61", "S -1.71 -2.90 -1.61"]}, "run_times": ["relaxation with rev-vdW-DF2 in our DFT code (3 atoms): 9 s on 8 vCPUs (AMD EPYC).", "starting structures, relaxed by the learned potential PET-MAD-S 1.6 (46 atoms): 27 s on 4 vCPUs (AMD EPYC).", "rev-vdW-DF2 relaxations in our DFT code, with searches for lower electronic states, 18 runs (46 to 47 atoms): 79 to 524 s each on 16 vCPUs (AMD EPYC).", "a search for resting places and paths, by the learned potential PET-MAD-S 1.6 (47 atoms): 407 s on 8 vCPUs (Intel Xeon).", "rev-vdW-DF2 climbing elastic band in our DFT code, with a search for lower electronic states at its top, 2 runs (47 atoms): 519 to 533 s each on 16 vCPUs (AMD EPYC).", "single points in our DFT code, with searches for lower electronic states, by rev-vdW-DF2, r²SCAN+rVV10, RPBE, 4 runs (1 to 47 atoms): 171 to 2,793 s each on 16 vCPUs (AMD EPYC).", "single points in our DFT code, with searches for lower electronic states, by rev-vdW-DF2 (46 atoms): 212 s on 16 vCPUs (AMD EPYC).", "rev-vdW-DF2 relaxation of the solid metal in our DFT code (1 atoms): 10 s on 8 vCPUs (AMD EPYC)."]}